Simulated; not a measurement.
{"material": "amorphous SiO₂/largely crystalline HfO₂ with an oxide layer of 50% Ho and 50% W", "family": "dipole layers between amorphous silica and largely crystalline hafnia", "design": {"dopant": "W", "codopant": "Ho", "share": 50}, "added_cations_1e14_per_cm2": {"Ho": 3.63, "W": 3.63}, "method": "Learned potentials made this structure. NEP89 quenched the two films, and PET-MAD relaxed them, and then, with every mass set to 25 u, melted the middle of the stack at 5000 K, held it at 3200 K for 4.5 ps, cooled it to 1400 K in 9 ps and then to 100 K, and relaxed it. r²SCAN in our DFT code at 500 eV (PAW, Γ point, dipole correction) then relaxed it for up to 12 steps, towards 0.12 eV/Å. Atoms tagged 0 stayed where the potentials put them, and those tagged 2 moved as one body. The undoped stacks' and crystalline oxides' values were calculated beforehand in our DFT code, with the same PAW files. A threshold shift is the vacuum step of a blank, which is the same stack with a layer of HfO₂, less this stack's. The learned potential is poor for open 4f shells, so it melted Y in place of Ho, and only the DFT relaxation tells the two apart. There Ho is trivalent, with its 4f electrons held in the core, so their levels are left out of the gap.", "check_against_measurements": "This method missed its check: for six elements, differences between mean shifts were 0.32 V off, where 0.25 was allowed and predicting no change gives 0.44. That supports a large change's direction, and not its size. The other quantities are unchecked. No measured shift was compared for Ho. No measured shift was compared for W.", "limits": "There is no silicon channel, gate metal or fixed charge, and the layer was put at the interface by hand. The potentials have no explicit long-range electrostatics. PET-MAD's energies favour large dipoles more than r²SCAN's do, so it probably exaggerates differences between layers. The slab's free faces can set its gap. The melt's height is fixed by an assumed volume for each oxide, which the added thickness mostly repeats.", "note": "This is one small glass. Its step scatters from glass to glass by 0.6 to 1.2 V, depending on the layer, so only the mean of many is a prediction. A state's shares are as our DFT code divides it among the atoms, and another division would give other shares.", "caution": "Some of these results are doubtful; see the notes after them.", "zero_of_the_shifts": "The blank only adds HfO₂ to HfO₂, which should shift nothing, yet its vacuum step lies 0.26 ± 0.05 V from that of the stack with no layer, for an unknown cause. So the zero of these shifts is unsure by about that much, and those from the blank were mostly more negative than the measured ones. This layer's mean shift is negative from the blank and positive from the stack with no layer, so the calculation doesn't show which way it moves a threshold.", "threshold_shift_of_all_cells_V": {"mean": -0.226, "standard_error": 0.082, "cells": 126, "mean_from_the_stack_with_no_layer": 0.037}, "r2SCAN": {"vacuum_step_hafnia_less_silica_eV": -1.254, "slab_gap_eV": 3.171, "highest_filled_state_shares": {"O": 0.95, "Si": 0.0, "Hf": 0.05, "Ho": 0.0, "W": 0.0}, "lowest_empty_state_shares": {"O": 0.4, "Si": 0.01, "Hf": 0.0, "Ho": 0.01, "W": 0.58}, "threshold_shift_V": -0.604, "largest_force_left_eV_per_angstrom": 0.148, "dopants": {"Ho": {"effective_coordination_number": 5.47, "oxygen_bond_angstrom": 2.261, "share_of_its_oxygens_on_Si": 0.38, "share_of_its_oxygens_on_Hf": 0.33}, "W": {"effective_coordination_number": 4.36, "oxygen_bond_angstrom": 1.823, "share_of_its_oxygens_on_Si": 0.33, "share_of_its_oxygens_on_Hf": 0.17}}, "Si_O_Si_bridges": 41, "oxygens_on_one_Si": 14, "O_O_bonds": 0}, "structure_from_the_learned_potentials": {"cell_angstrom": [10.5, 10.5, 30.0], "elements": "O O Si O Si O O O O O Si Si O O O O O O O Si O O Si O O O O O Si O O O O Si O Si O Si O O Si O O O Si O O O Si O Si Si Si Si Si O O O O O O O O O Si Si Si Si O Si O Si Hf O O O Hf Hf O O O O O O Hf Hf O O O O O O O O O O O O O O O Hf Hf O O Hf Hf O O Hf Hf O O O Hf O O Hf Hf Hf O Hf O O O O O Hf O O Hf Hf O Hf O O O O Hf Hf O O Hf Hf Ho O O W W O Ho O O O W O O O O O Ho O O W O Ho O O O O", "tags": "00010011011110000011101100110101000001010110010010111111110011111000000011221221212122212111122122222211211112222122112211212112221121111212111211111111111111111111111111", "positions_angstrom": [[3.497, 2.172, 6.345], [4.709, 10.22, 8.672], [0.591, 2.062, 8.707], [7.426, 2.528, 9.415], [2.102, 1.363, 6.355], [1.678, 7.81, 5.247], [0.605, 2.293, 10.291], [3.528, 3.869, 16.562], [9.574, 1.588, 8.363], [8.743, 0.279, 10.44], [7.107, 4.05, 9.798], [9.765, 5.109, 11.306], [6.076, 3.988, 11.04], [1.025, 2.388, 5.69], [9.637, 4.157, 6.438], [4.038, 8.484, 5.899], [7.383, 0.137, 8.314], [5.687, 0.768, 6.505], [3.807, 5.924, 10.494], [2.085, 3.285, 17.014], [0.029, 5.92, 10.135], [10.448, 8.305, 8.98], [4.428, 1.019, 9.636], [8.458, 4.566, 10.543], [1.365, 6.654, 7.628], [8.922, 6.267, 8.059], [8.412, 7.447, 10.463], [2.38, 7.954, 9.883], [2.509, 8.99, 6.005], [9.783, 1.333, 12.459], [2.26, 10.498, 5.48], [2.972, 0.78, 10.275], [4.19, 7.248, 8.276], [8.236, 1.189, 9.182], [9.948, 6.637, 5.712], [6.011, 10.142, 7.646], [7.526, 5.428, 6.018], [3.939, 7.457, 9.864], [5.747, 3.474, 6.42], [4.508, 6.464, 13.02], [4.978, 2.168, 6.96], [9.472, 6.226, 12.491], [0.017, 3.898, 12.196], [4.911, 2.234, 8.603], [9.001, 5.64, 6.567], [9.247, 9.05, 12.373], [5.216, 6.1, 6.38], [1.629, 1.094, 7.904], [0.451, 2.314, 11.891], [0.963, 3.523, 8.067], [8.544, 7.599, 12.105], [9.54, 7.003, 9.356], [5.142, 2.858, 11.74], [4.487, 8.368, 16.433], [9.776, 10.392, 11.632], [1.796, 5.877, 12.38], [7.264, 7.474, 13.057], [5.429, 8.06, 15.146], [6.573, 4.87, 8.473], [2.074, 9.091, 7.558], [5.363, 2.812, 13.352], [5.3, 1.419, 10.996], [1.838, 1.731, 12.493], [3.333, 9.936, 12.59], [2.328, 0.305, 11.724], [6.244, 4.941, 6.866], [4.938, 7.596, 6.908], [1.471, 7.997, 8.553], [6.199, 8.6, 7.18], [1.042, 6.544, 6.029], [1.518, 5.007, 5.745], [0.704, 3.779, 6.465], [9.819, 9.437, 20.613], [4.229, 2.84, 20.038], [6.195, 6.58, 22.937], [9.695, 4.057, 22.748], [9.652, 3.792, 20.7], [7.945, 5.465, 23.23], [7.941, 9.344, 24.683], [7.964, 10.158, 21.098], [6.195, 4.056, 22.746], [7.955, 5.206, 21.066], [2.695, 6.579, 22.939], [2.724, 0.387, 19.152], [4.444, 5.466, 23.229], [0.943, 0.217, 23.215], [7.948, 6.905, 24.75], [0.856, 2.693, 20.636], [9.694, 1.336, 22.929], [0.915, 3.977, 16.12], [1.999, 1.678, 17.097], [9.472, 2.868, 18.129], [4.473, 5.16, 21.105], [4.442, 9.345, 24.687], [4.445, 6.904, 24.753], [9.75, 5.196, 19.237], [6.192, 9.308, 22.734], [4.443, 4.091, 24.699], [9.695, 6.582, 22.928], [4.442, 1.649, 24.744], [9.695, 9.311, 22.732], [6.195, 8.055, 24.32], [4.618, 6.561, 19.411], [4.405, 0.047, 21.156], [2.695, 9.306, 22.733], [7.911, 6.355, 19.329], [0.822, 6.683, 19.564], [8.005, 2.599, 20.528], [1.323, 6.986, 15.14], [0.944, 5.465, 23.228], [9.695, 8.053, 24.315], [0.945, 4.091, 24.7], [0.944, 1.648, 24.746], [6.129, 5.232, 19.16], [2.695, 8.054, 24.32], [2.694, 1.332, 22.928], [6.374, 2.726, 18.567], [6.073, 3.703, 20.42], [9.695, 2.798, 24.328], [6.194, 2.798, 24.326], [0.953, 0.13, 21.046], [1.034, 1.452, 19.011], [7.943, 4.091, 24.702], [4.604, 7.219, 17.525], [2.693, 4.055, 22.744], [6.542, 7.747, 19.689], [8.034, 5.908, 17.371], [4.443, 0.216, 23.214], [0.94, 6.904, 24.75], [6.194, 1.332, 22.932], [7.965, 1.517, 18.706], [2.655, 4.082, 20.53], [7.944, 1.649, 24.748], [2.65, 9.427, 20.567], [1.843, 8.251, 18.536], [3.235, 4.282, 14.021], [4.226, 8.166, 20.476], [0.943, 9.344, 24.686], [9.709, 4.722, 17.165], [7.944, 0.219, 23.214], [6.315, 0.225, 19.089], [1.033, 8.123, 20.933], [6.049, 9.473, 20.607], [2.694, 2.798, 24.324], [0.714, 5.185, 14.244], [0.899, 5.244, 21.124], [9.391, 7.765, 19.582], [1.327, 7.988, 16.673], [3.441, 5.332, 12.196], [7.637, 0.754, 16.681], [7.389, 6.459, 15.24], [0.457, 6.421, 17.476], [0.859, 10.14, 11.31], [7.902, 8.562, 15.943], [4.683, 3.498, 15.018], [6.531, 10.307, 14.104], [5.219, 9.819, 16.882], [9.236, 5.192, 15.22], [3.671, 3.55, 11.572], [1.809, 3.543, 18.611], [4.593, 1.413, 18.193], [5.021, 1.976, 15.888], [4.967, 8.248, 10.766], [6.808, 9.936, 15.798], [9.781, 0.356, 19.074], [5.132, 8.692, 12.862], [2.725, 5.806, 19.387], [2.967, 8.785, 16.129], [0.144, 9.176, 16.43], [5.921, 4.707, 15.316]]}, "structure_after_r2SCAN": {"cell_angstrom": [10.5, 10.5, 30.0], "elements": "O O Si O Si O O O O O Si Si O O O O O O O Si O O Si O O O O O Si O O O O Si O Si O Si O O Si O O O Si O O O Si O Si Si Si Si Si O O O O O O O O O Si Si Si Si O Si O Si Hf O O O Hf Hf O O O O O O Hf Hf O O O O O O O O O O O O O O O Hf Hf O O Hf Hf O O Hf Hf O O O Hf O O Hf Hf Hf O Hf O O O O O Hf O O Hf Hf O Hf O O O O Hf Hf O O Hf Hf Ho O O W W O Ho O O O W O O O O O Ho O O W O Ho O O O O", "tags": "00010011011110000011101100110101000001010110010010111111110011111000000011221221212122212111122122222211211112222122112211212112221121111212111211111111111111111111111111", "positions_angstrom": [[3.497, 2.172, 6.345], [4.709, 10.22, 8.672], [0.591, 2.062, 8.707], [7.424, 2.527, 9.411], [2.102, 1.363, 6.355], [1.678, 7.81, 5.247], [0.563, 2.342, 10.288], [3.201, 3.521, 16.366], [9.574, 1.588, 8.363], [8.7, 0.299, 10.458], [7.078, 4.041, 9.787], [9.71, 5.135, 11.264], [6.037, 3.984, 11.012], [1.025, 2.388, 5.69], [9.637, 4.157, 6.438], [4.038, 8.484, 5.899], [7.383, 0.137, 8.314], [5.687, 0.768, 6.505], [3.727, 5.886, 10.436], [1.609, 3.519, 16.751], [-0.006, 5.943, 10.118], [10.448, 8.305, 8.98], [4.408, 1.022, 9.62], [8.406, 4.593, 10.526], [1.365, 6.654, 7.628], [8.922, 6.267, 8.059], [8.363, 7.511, 10.407], [2.364, 7.962, 9.884], [2.509, 8.99, 6.005], [9.748, 1.386, 12.457], [2.26, 10.498, 5.48], [2.933, 0.836, 10.237], [4.19, 7.248, 8.276], [8.236, 1.189, 9.182], [9.948, 6.637, 5.712], [6.011, 10.142, 7.646], [7.526, 5.428, 6.018], [3.908, 7.422, 9.856], [5.747, 3.474, 6.42], [4.513, 6.456, 12.89], [4.978, 2.168, 6.96], [9.366, 6.294, 12.409], [-0.038, 3.968, 12.184], [4.911, 2.234, 8.603], [9.001, 5.64, 6.567], [9.236, 9.084, 12.358], [5.216, 6.1, 6.38], [1.629, 1.094, 7.904], [0.409, 2.381, 11.893], [0.963, 3.523, 8.067], [8.459, 7.687, 12.042], [9.516, 7.032, 9.341], [5.086, 2.868, 11.695], [4.075, 8.627, 16.137], [9.748, 10.445, 11.64], [1.757, 5.992, 12.385], [7.157, 7.631, 12.967], [4.928, 8.083, 14.885], [6.573, 4.87, 8.473], [2.074, 9.091, 7.558], [5.342, 2.824, 13.307], [5.268, 1.411, 10.989], [1.798, 1.784, 12.47], [3.273, 10.002, 12.536], [2.272, 0.375, 11.684], [6.244, 4.941, 6.866], [4.938, 7.596, 6.908], [1.471, 7.997, 8.553], [6.199, 8.6, 7.18], [1.042, 6.544, 6.029], [1.518, 5.007, 5.745], [0.704, 3.779, 6.465], [9.308, 9.961, 20.375], [3.832, 3.38, 19.958], [5.688, 7.142, 22.673], [9.188, 4.619, 22.483], [9.178, 4.338, 20.416], [7.437, 6.026, 22.965], [7.433, 9.906, 24.418], [7.442, 10.734, 20.816], [5.687, 4.617, 22.481], [7.454, 5.76, 20.798], [2.187, 7.141, 22.674], [2.226, 0.964, 18.848], [3.937, 6.027, 22.965], [0.436, 0.779, 22.95], [7.44, 7.467, 24.485], [0.387, 3.281, 20.385], [9.186, 1.898, 22.665], [0.665, 4.593, 15.993], [0.902, 2.088, 16.778], [9.069, 3.438, 18.137], [3.97, 5.745, 20.861], [3.934, 9.907, 24.422], [3.937, 7.466, 24.488], [9.298, 5.796, 19.011], [5.684, 9.87, 22.469], [3.935, 4.653, 24.434], [9.187, 7.144, 22.663], [3.935, 2.211, 24.479], [9.187, 9.873, 22.467], [5.688, 8.616, 24.055], [4.102, 7.074, 19.19], [3.905, 0.609, 20.867], [2.187, 9.867, 22.468], [7.414, 6.905, 19.075], [0.354, 7.249, 19.324], [7.518, 3.136, 20.386], [0.901, 7.507, 14.89], [0.436, 6.027, 22.964], [9.187, 8.614, 24.05], [0.438, 4.653, 24.436], [0.436, 2.21, 24.481], [5.642, 5.784, 18.931], [2.187, 8.616, 24.056], [2.186, 1.894, 22.663], [5.938, 3.286, 18.399], [5.648, 4.291, 20.242], [9.187, 3.36, 24.063], [5.686, 3.36, 24.061], [0.45, 0.692, 20.766], [0.457, 1.951, 18.783], [7.435, 4.653, 24.437], [4.01, 7.499, 17.256], [2.185, 4.617, 22.48], [6.028, 8.296, 19.394], [7.586, 6.322, 17.164], [3.935, 0.778, 22.949], [0.432, 7.466, 24.485], [5.686, 1.894, 22.667], [7.473, 2.009, 18.592], [2.169, 4.584, 20.287], [7.436, 2.211, 24.483], [2.155, 10.008, 20.269], [1.396, 8.808, 18.283], [3.218, 4.3, 13.93], [3.716, 8.731, 20.184], [0.435, 9.906, 24.421], [9.328, 5.253, 16.985], [7.436, 0.78, 22.95], [5.8, 0.76, 18.815], [0.546, 8.696, 20.675], [5.532, 10.003, 20.344], [2.186, 3.36, 24.059], [0.346, 5.669, 14.114], [0.415, 5.805, 20.874], [8.884, 8.312, 19.347], [0.92, 8.537, 16.408], [3.374, 5.342, 12.172], [7.478, 1.187, 16.579], [6.914, 6.77, 15.113], [-0.014, 7.002, 17.231], [0.817, 10.198, 11.274], [7.386, 8.912, 15.914], [4.597, 3.48, 14.917], [6.244, 10.54, 14.023], [4.912, 9.97, 16.659], [8.864, 5.64, 15.06], [3.623, 3.548, 11.523], [1.64, 3.807, 18.364], [4.119, 2.06, 18.154], [5.044, 1.993, 15.839], [4.936, 8.234, 10.731], [6.492, 10.425, 15.767], [9.236, 0.837, 18.857], [5.051, 8.82, 12.776], [2.203, 6.273, 19.116], [2.6, 9.238, 15.867], [-0.231, 9.74, 16.108], [5.703, 4.784, 15.293]]}, "notes_on_the_results": {"known_limit": "Where our DFT code holds a lanthanide's 4f shell in the core, it uses pslibrary's PAW files with an added f projector. That projector was set by agreement with VASP, so a repeat in VASP isn't wholly independent. "}, "run_times": ["melt and quench of 2 cells with the learned potential PET-MAD, 64 runs (170 atoms): 2,266 to 6,085 s each on 4 vCPUs (AMD EPYC, Intel Xeon).", "r²SCAN relaxation in our DFT code, 127 runs (170 atoms): 151 to 2,371 s each on 16 vCPUs (AMD EPYC, Intel Xeon).", "HSE06 single point in our DFT code, 4 runs (170 atoms): 523 to 592 s each on 16 vCPUs (AMD EPYC)."]}